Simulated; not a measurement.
{"formula": "Mg2Rh5AuB2", "space_group": "P4/mbm", "property": "plasma frequency and Fermi velocity", "method": {"name": "r²SCAN", "program": "The DFT code and BoltzTraP2 26.3.1", "known_error": "In our tests on 28 metals, its plasma frequencies missed the measured ones by 13% in the median and were mostly too high, most of all in the magnets Fe and FeSn, at 1.7 and 2.6 times the measured."}, "notes": ["BoltzTraP2 interpolated the bands from 220 irreducible k-points. The sums over the Fermi surface are at 300 K, without spin–orbit coupling. The plasma frequency is Drude's, unscreened. All electrons are taken to have one mean free path λ, which isn't calculated. Correlations that make electrons heavier are left out."], "values": {"plasma_frequency_eV": 4.38, "rms_fermi_velocity_1e5_m_per_s": 4.97, "resistivity_times_mean_free_path_1e-16_ohm_m2": 13.7, "lowest_plasma_frequency_eV": 2.26, "highest_plasma_frequency_eV": 6.88, "resistivity_times_mean_free_path_along_best_axis_1e-16_ohm_m2": 5.91, "resistivity_times_mean_free_path_along_worst_axis_1e-16_ohm_m2": 40.5}, "structure": {"cell": {"a": 9.566, "c": 2.93}, "sites": [["Mg", "4g", 0.1776, 0.6776, 0], ["Rh", "2c", 0, 0.5, 0.5], ["Rh", "8j", 0.0709, 0.2264, 0.5], ["Au", "2a", 0, 0, 0], ["B", "4g", 0.3759, 0.8759, 0]], "relaxed_in": "r²SCAN", "starting_structure": "a calculated one from the Alexandria database"}, "ground_state": {"method": "r²SCAN", "program": "dft", "energy_above_hull_meV_per_atom": 0, "magnetic_order": "none"}, "notes_on_the_results": {"notes": ["The plasma frequency is 2.26 eV in the ab plane and 6.88 along c, with a root mean square of 4.38. On their own k-mesh, these sums have 0.40 states per eV and atom at the Fermi level.", "The resistivity times λ is 40.5 × 10⁻¹⁶ Ω m² in the ab plane and 5.91 along c, with a harmonic mean of 13.7."]}, "run_times": {"this_property": ["r²SCAN single point with band energies, 5 runs (20 atoms, 162 k-points): from 10 s (bands at 96 k-points) to 49 s (bands at 320 k-points) on 16 vCPUs (AMD EPYC), summing to 2.2 min.", "BoltzTraP2, band interpolation and Boltzmann transport, 3 runs (20 atoms): from 4 s (17 bands, 96 irreducible k-points) to 6 s (15 bands, 45 irreducible k-points) on 4 vCPUs (AMD EPYC), summing to 14 s.", "Together these used 36 vCPU-minutes."]}}